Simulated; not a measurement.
{"material": "amorphous SiO₂/largely crystalline HfO₂ with an oxide layer of 75% Li and 25% Y", "family": "dipole layers between amorphous silica and largely crystalline hafnia", "design": {"dopant": "Y", "codopant": "Li", "share": 75}, "added_cations_1e14_per_cm2": {"Li": 5.44, "Y": 1.81}, "method": "Learned potentials made this structure. NEP89 quenched the two films, and PET-MAD relaxed them, and then, with every mass set to 25 u, melted the middle of the stack at 5000 K, held it at 3200 K for 4.5 ps, cooled it to 1400 K in 9 ps and then to 100 K, and relaxed it. r²SCAN at 500 eV (PAW, Γ point, dipole correction) then relaxed it for up to 12 steps, towards 0.12 eV/Å. Atoms tagged 0 stayed where the potentials put them, and those tagged 2 moved as one body. The undoped stacks' and crystalline oxides' values were calculated beforehand in the DFT code, with the same PAW files. A threshold shift is the vacuum step of a blank, which is the same stack with a layer of HfO₂, less this stack's.", "check_against_measurements": "This method missed its check: for six elements, differences between mean shifts were 0.32 V off, where 0.25 was allowed and predicting no change gives 0.44. That supports a large change's direction, and not its size. The other quantities are unchecked. No measured shift was compared for Li. Measured with Y alone, in other stacks: −0.14 V for 0.1 nm of its oxide, and −0.22 V for 0.7 nm (Zheng et al., IEEE Transactions on Electron Devices, 2022).", "limits": "There is no silicon channel, gate metal or fixed charge, and the layer was put at the interface by hand. The potentials have no explicit long-range electrostatics. PET-MAD's energies favour large dipoles more than r²SCAN's do, so it probably exaggerates differences between layers. The slab's free faces can set its gap. The melt's height is fixed by an assumed volume for each oxide, which the added thickness mostly repeats.", "note": "This is one small glass. Its step scatters from glass to glass by 0.6 to 1.2 V, depending on the layer, so only the mean of many is a prediction. A state's shares are as the DFT code divides it among the atoms, and another division would give other shares.", "zero_of_the_shifts": "The blank only adds HfO₂ to HfO₂, which should shift nothing, yet its vacuum step lies 0.26 ± 0.05 V from that of the stack with no layer, for an unknown cause. So the zero of these shifts is unsure by about that much, and those from the blank were mostly more negative than the measured ones.", "threshold_shift_of_all_cells_V": {"mean": -0.751, "standard_error": 0.082, "cells": 127, "mean_from_the_stack_with_no_layer": -0.49}, "r2SCAN": {"vacuum_step_hafnia_less_silica_eV": -0.302, "slab_gap_eV": 4.294, "highest_filled_state_shares": {"Si": 0.03, "O": 0.94, "Hf": 0.02, "Li": 0.01, "Y": 0.0}, "lowest_empty_state_shares": {"Si": 0.08, "O": 0.57, "Hf": 0.14, "Li": 0.09, "Y": 0.13}, "threshold_shift_V": -1.493, "largest_force_left_eV_per_angstrom": 0.107, "dopants": {"Li": {"effective_coordination_number": 3.19, "oxygen_bond_angstrom": 1.985, "share_of_its_oxygens_on_Si": 0.73, "share_of_its_oxygens_on_Hf": 0.32}, "Y": {"effective_coordination_number": 5.01, "oxygen_bond_angstrom": 2.258, "share_of_its_oxygens_on_Si": 0.33, "share_of_its_oxygens_on_Hf": 0.67}}, "Si_O_Si_bridges": 44, "oxygens_on_one_Si": 9, "O_O_bonds": 0}, "structure_from_the_learned_potentials": {"cell_angstrom": [10.5, 10.5, 28.0], "elements": "Si O O Si O O Si O O O O O O O O O O O Si Si O Si O O O O Si Si O O Si O O Si Si O Si O Si Si O O O O Si Si O O O O O O O Si Si O O O Si Si Si O O Si O O O Si O O O Si O O O O Hf O O O O Hf O O O O Hf O O O O O O Hf O Hf O O Hf O O O O Hf Hf Hf Hf Hf O Hf Hf Hf Hf O Hf Hf Hf O Hf O O O O Hf O Hf O O O O O O O O O O Hf O O Hf O Hf O O O Li O Li O O Y Y Li Li Li Li O O", "tags": "00100110100011011001000010011011101100100111100001101101110010010111010111121121111211222212122221221222112121112122112211122111221212221122211211111111111111", "positions_angstrom": [[9.808, 4.388, 6.29], [6.827, 3.411, 8.084], [10.005, 6.206, 12.284], [0.954, 9.727, 6.737], [6.502, 7.398, 5.741], [5.077, 6.892, 10.034], [3.026, 4.496, 9.55], [2.878, 5.903, 8.646], [8.473, 7.221, 10.076], [0.759, 0.532, 5.751], [5.803, 4.938, 6.293], [9.678, 7.114, 7.745], [5.61, 6.318, 12.48], [4.657, 0.5, 11.695], [9.866, 4.404, 7.904], [2.95, 8.232, 9.615], [9.682, 0.514, 12.423], [4.779, 7.23, 7.578], [6.358, 0.833, 6.725], [8.765, 10.182, 11.383], [8.28, 4.0, 5.895], [10.03, 7.358, 6.182], [0.396, 3.266, 5.797], [7.738, 0.859, 7.624], [6.138, 4.566, 10.504], [0.888, 8.255, 6.056], [6.811, 3.658, 6.487], [9.905, 7.286, 11.019], [2.366, 10.041, 11.494], [4.859, 0.7, 7.441], [0.042, 4.558, 9.407], [2.862, 7.674, 12.436], [6.289, 2.182, 12.89], [3.263, 0.778, 7.876], [5.845, 3.408, 9.396], [3.583, 4.999, 11.01], [3.914, 7.117, 8.921], [10.159, 9.804, 7.759], [6.089, 1.226, 11.607], [6.037, 6.415, 6.936], [4.265, 3.652, 8.902], [0.537, 3.741, 12.993], [6.135, 2.017, 10.175], [9.765, 3.921, 10.719], [5.093, 5.67, 11.124], [0.844, 1.93, 6.602], [7.196, 6.24, 8.095], [6.655, 10.052, 5.744], [10.175, 5.834, 5.615], [2.509, 2.181, 11.603], [0.621, 8.282, 16.586], [2.39, 1.992, 7.165], [0.166, 6.099, 9.86], [3.187, 0.89, 11.067], [7.415, 8.677, 6.138], [8.98, 8.61, 11.791], [1.541, 3.884, 9.4], [3.276, 0.864, 9.447], [9.21, 0.554, 8.271], [8.287, 7.394, 8.513], [0.838, 2.911, 14.424], [6.299, 2.237, 5.88], [8.869, 8.301, 5.494], [2.29, 8.46, 11.17], [10.222, 1.77, 7.802], [8.452, 4.306, 13.044], [7.183, 0.003, 11.599], [10.392, 10.46, 13.853], [7.6, 8.695, 7.781], [9.102, 0.233, 9.866], [2.43, 9.941, 7.405], [9.815, 4.545, 12.264], [6.406, 3.141, 18.53], [9.374, 10.037, 15.01], [6.107, 5.921, 18.712], [6.152, 9.15, 22.495], [6.01, 4.387, 16.981], [0.786, 5.727, 16.669], [2.654, 9.153, 22.497], [4.246, 3.332, 16.987], [0.946, 0.267, 16.807], [7.032, 3.522, 14.134], [7.205, 2.98, 15.997], [4.399, 6.747, 20.492], [8.051, 5.373, 16.913], [3.073, 8.443, 15.256], [4.397, 2.75, 22.069], [9.65, 6.711, 22.453], [0.901, 9.472, 20.683], [2.651, 3.898, 22.506], [5.796, 4.848, 14.831], [6.148, 1.457, 22.439], [2.603, 5.668, 14.767], [2.651, 0.087, 20.963], [0.893, 1.502, 20.484], [6.153, 0.088, 20.966], [4.397, 1.497, 20.483], [1.343, 3.321, 17.615], [9.652, 0.092, 20.969], [9.652, 9.155, 22.501], [7.528, 8.399, 17.096], [4.402, 9.47, 20.677], [7.901, 1.501, 20.487], [4.402, 8.004, 22.073], [0.893, 1.527, 18.371], [7.783, 1.758, 18.411], [0.898, 2.75, 22.073], [2.665, 4.535, 16.552], [6.146, 3.898, 22.496], [0.813, 7.006, 18.307], [8.004, 6.831, 18.324], [9.851, 4.291, 17.111], [7.904, 8.004, 22.074], [2.602, 5.58, 18.726], [6.149, 5.338, 20.972], [2.65, 5.339, 20.979], [4.191, 6.891, 18.438], [0.721, 8.221, 10.741], [0.902, 8.006, 22.078], [9.649, 1.459, 22.444], [2.576, 0.422, 18.776], [9.724, 5.578, 18.845], [7.846, 0.48, 16.863], [9.651, 5.341, 20.98], [7.904, 6.75, 20.491], [2.746, 9.604, 16.993], [9.664, 0.296, 18.789], [6.198, 0.316, 18.847], [7.902, 4.224, 20.686], [7.905, 9.472, 20.681], [4.391, 5.905, 16.694], [2.651, 6.711, 22.45], [2.286, 3.1, 15.093], [2.647, 1.456, 22.434], [0.9, 4.225, 20.691], [6.154, 6.708, 22.444], [9.53, 9.633, 17.021], [2.488, 8.143, 18.419], [4.396, 4.221, 20.681], [7.899, 2.752, 22.073], [9.648, 3.901, 22.506], [6.076, 9.96, 17.1], [9.491, 2.776, 18.319], [0.897, 6.752, 20.496], [4.358, 0.281, 16.346], [4.648, 2.211, 18.711], [9.607, 8.104, 18.537], [7.061, 7.63, 11.607], [0.872, 9.22, 13.623], [10.108, 3.404, 15.35], [4.391, 6.624, 14.396], [1.202, 7.348, 14.707], [2.728, 9.464, 13.498], [0.742, 2.038, 11.886], [1.195, 7.3, 8.924], [3.753, 1.974, 15.739], [0.767, 1.332, 14.063], [4.769, 8.578, 17.619]]}, "structure_after_r2SCAN": {"cell_angstrom": [10.5, 10.5, 28.0], "elements": "Si O O Si O O Si O O O O O O O O O O O Si Si O Si O O O O Si Si O O Si O O Si Si O Si O Si Si O O O O Si Si O O O O O O O Si Si O O O Si Si Si O O Si O O O Si O O O Si O O O O Hf O O O O Hf O O O O Hf O O O O O O Hf O Hf O O Hf O O O O Hf Hf Hf Hf Hf O Hf Hf Hf Hf O Hf Hf Hf O Hf O O O O Hf O Hf O O O O O O O O O O Hf O O Hf O Hf O O O Li O Li O O Y Y Li Li Li Li O O", "tags": "00100110100011011001000010011011101100100111100001101101110010010111010111121121111211222212122221221222112121112122112211122111221212221122211211111111111111", "positions_angstrom": [[9.808, 4.388, 6.29], [6.827, 3.411, 8.084], [9.974, 6.339, 12.246], [0.954, 9.727, 6.737], [6.502, 7.398, 5.741], [5.06, 6.934, 10.03], [3.02, 4.501, 9.561], [2.878, 5.903, 8.646], [8.486, 7.226, 10.065], [0.759, 0.532, 5.751], [5.803, 4.938, 6.293], [9.678, 7.114, 7.745], [5.565, 6.405, 12.467], [4.595, 0.809, 11.83], [9.866, 4.404, 7.904], [2.924, 8.245, 9.568], [9.559, 0.634, 12.238], [4.779, 7.23, 7.578], [6.358, 0.833, 6.725], [8.63, 10.203, 11.317], [8.28, 4.0, 5.895], [10.03, 7.358, 6.182], [0.396, 3.266, 5.797], [7.738, 0.859, 7.624], [6.153, 4.648, 10.463], [0.888, 8.255, 6.056], [6.811, 3.658, 6.487], [9.908, 7.388, 10.967], [2.463, 10.07, 11.478], [4.859, 0.7, 7.441], [0.028, 4.646, 9.391], [2.748, 7.67, 12.36], [6.533, 2.195, 12.98], [3.263, 0.778, 7.876], [5.856, 3.451, 9.404], [3.604, 5.01, 11.011], [3.914, 7.117, 8.921], [10.159, 9.804, 7.759], [6.105, 1.331, 11.681], [6.037, 6.415, 6.936], [4.265, 3.652, 8.902], [0.242, 3.822, 12.86], [6.171, 2.104, 10.239], [9.583, 4.094, 10.612], [5.102, 5.719, 11.113], [0.844, 1.93, 6.602], [7.196, 6.24, 8.095], [6.655, 10.052, 5.744], [10.175, 5.834, 5.615], [2.33, 2.235, 11.494], [0.395, 8.62, 16.353], [2.39, 1.992, 7.165], [0.227, 6.185, 9.851], [3.153, 0.992, 11.064], [7.415, 8.677, 6.138], [8.932, 8.663, 11.762], [1.509, 3.935, 9.419], [3.328, 0.877, 9.448], [9.21, 0.554, 8.271], [8.287, 7.394, 8.513], [0.39, 3.052, 14.316], [6.299, 2.237, 5.88], [8.869, 8.301, 5.494], [2.262, 8.522, 11.104], [10.222, 1.77, 7.802], [8.171, 4.637, 12.861], [7.056, -0.001, 11.562], [10.174, 10.574, 13.685], [7.6, 8.695, 7.781], [9.006, 0.195, 9.814], [2.43, 9.941, 7.405], [9.589, 4.712, 12.149], [5.894, 3.421, 18.389], [9.03, 10.074, 14.681], [5.661, 6.194, 18.444], [5.672, 9.486, 22.181], [5.609, 4.636, 16.843], [0.256, 6.0, 16.331], [2.174, 9.488, 22.183], [3.828, 3.568, 16.753], [0.396, 0.588, 16.528], [7.142, 3.614, 14.223], [7.194, 3.292, 16.223], [3.919, 7.083, 20.178], [7.597, 5.766, 16.59], [2.818, 8.494, 15.112], [3.917, 3.085, 21.754], [9.17, 7.047, 22.139], [0.421, 9.808, 20.369], [2.171, 4.234, 22.192], [5.614, 4.717, 14.677], [5.668, 1.792, 22.125], [2.247, 5.778, 14.57], [2.171, 0.423, 20.649], [0.413, 1.837, 20.17], [5.673, 0.423, 20.652], [3.917, 1.832, 20.169], [0.8, 3.652, 17.368], [9.172, 0.427, 20.655], [9.172, 9.49, 22.187], [6.967, 8.662, 16.8], [3.922, 9.806, 20.363], [7.421, 1.836, 20.173], [3.922, 8.339, 21.759], [0.381, 1.841, 18.093], [7.326, 2.077, 18.042], [0.418, 3.085, 21.759], [2.247, 4.771, 16.38], [5.666, 4.234, 22.182], [0.373, 7.28, 17.99], [7.527, 7.167, 18.014], [9.31, 4.549, 16.894], [7.424, 8.339, 21.76], [2.146, 5.868, 18.358], [5.669, 5.674, 20.658], [2.169, 5.674, 20.665], [3.761, 7.189, 18.132], [0.681, 8.372, 10.669], [0.421, 8.341, 21.764], [9.169, 1.795, 22.13], [2.091, 0.717, 18.441], [9.255, 5.896, 18.535], [7.399, 0.713, 16.491], [9.171, 5.677, 20.666], [7.424, 7.085, 20.177], [2.26, 9.836, 16.783], [9.149, 0.62, 18.476], [5.725, 0.671, 18.489], [7.422, 4.559, 20.372], [7.425, 9.808, 20.367], [4.067, 6.134, 16.422], [2.171, 7.046, 22.136], [1.793, 3.289, 15.018], [2.167, 1.792, 22.12], [0.42, 4.561, 20.377], [5.674, 7.044, 22.13], [9.096, 9.944, 16.721], [2.048, 8.405, 18.24], [3.916, 4.556, 20.367], [7.419, 3.088, 21.759], [9.168, 4.236, 22.192], [5.587, 10.241, 16.777], [9.054, 3.11, 18.209], [0.417, 7.088, 20.182], [3.861, 0.496, 15.967], [4.216, 2.401, 18.402], [9.161, 8.405, 18.125], [7.189, 7.458, 11.934], [0.755, 9.426, 13.488], [9.517, 3.526, 15.072], [4.068, 6.695, 14.194], [0.903, 7.496, 14.519], [2.63, 9.583, 13.497], [0.585, 2.101, 11.836], [1.22, 7.364, 8.881], [3.335, 2.231, 15.454], [0.43, 1.484, 13.974], [4.291, 8.945, 17.488]]}, "run_times": ["melt and quench of 2 cells with the learned potential PET-MAD, 64 runs (158 atoms): 1,985 to 5,179 s each on 4 vCPUs (AMD EPYC, Intel Xeon).", "r²SCAN relaxation, 127 runs (158 atoms): 90 to 595 s each on 16 vCPUs (AMD EPYC, Intel Xeon).", "HSE06 single point, 4 runs (158 atoms): 403 to 1,016 s each on 16 vCPUs (AMD EPYC, Intel Xeon)."]}